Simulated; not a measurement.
{"formula": "C14H10MnN6O4", "space_group": "Cc", "property": "altermagnetism and spin splitting", "method": {"name": "r²SCAN+rVV10", "program": "dft", "known_error": "Its classing of a given order agreed with a second analysis for all 137 antiferromagnets in our tests, and r²SCAN overstated the largest splitting by 40% in the one metal that we set against photoemission (Yang et al., arXiv:2405.12575)."}, "notes": ["These values belong to the calculated collinear order, which may well not be the real one, and another order would have others.", "The remaining notes are on the crystal's structure and ground state.", "Without a U, the gap in r²SCAN+rVV10 of a compound with moments on an open d shell can be several times too narrow.", "r²SCAN+rVV10 can choose the wrong magnetic order, or give one to a crystal that really has none."], "caution": "Some of these results are doubtful; see the notes after them.", "values": {"is_altermagnet": true, "largest_spin_moment_within_a_sphere_μB": 4.22, "wave_type": "d", "mean_splitting_in_the_top_1_eV_of_filled_states_eV": 0.002, "mean_splitting_in_the_bottom_1_eV_of_empty_states_eV": 0.014, "largest_splitting_in_those_filled_states_eV": 0.007, "is_clearly_below_other_sorts_of_order": false, "best_other_order_less_best_altermagnet_meV_per_magnetic_atom": 0.0}, "structure": {"cell": {"a": 14.451, "b": 12.419, "c": 9.311, "beta": 108.78}, "sites": [["Mn", "4a", -0.0004, 0.1297, -0.0024], ["C", "4a", 0, 0.4025, 0.8093], ["C", "4a", 0.0109, 0.503, 0.7539], ["C", "4a", 0.0519, 0.0188, 0.2933], ["C", "4a", 0.0824, 0.3593, 0.918], ["C", "4a", 0.1002, 0.4401, 0.3053], ["C", "4a", 0.1713, 0.4159, 0.9682], ["C", "4a", 0.1821, 0.4819, 0.4127], ["C", "4a", 0.2342, 0.1223, 0.7016], ["C", "4a", 0.2759, 0.1731, 0.6034], ["C", "4a", 0.2812, 0.1377, 0.8548], ["C", "4a", 0.3616, 0.2351, 0.657], ["C", "4a", 0.3663, 0.2013, 0.9092], ["C", "4a", 0.4082, 0.2505, 0.8124], ["C", "4a", 0.4587, 0.4609, 0.1918], ["O", "4a", 0.0837, 0.0955, 0.2334], ["O", "4a", 0.0889, 0.0133, 0.9263], ["O", "4a", 0.4243, 0.3883, 0.2553], ["O", "4a", 0.4243, 0.49, 0.0571], ["N", "4a", 0.0964, 0.2633, 0.9948], ["N", "4a", 0.1862, 0.2587, 0.0868], ["N", "4a", 0.2317, 0.349, 0.0726], ["N", "4a", 0.2532, 0.1765, 0.4496], ["N", "4a", 0.3184, 0.2342, 0.4097], ["N", "4a", 0.3842, 0.2697, 0.5324], ["H", "4a", 0.1043, 0.3608, 0.259], ["H", "4a", 0.17, 0.0724, 0.6583], ["H", "4a", 0.1938, 0.1446, 0.3658], ["H", "4a", 0.251, 0.4393, 0.4507], ["H", "4a", 0.2513, 0.1005, 0.9357], ["H", "4a", 0.3038, 0.3597, 0.1394], ["H", "4a", 0.4001, 0.2113, 0.0304], ["H", "4a", 0.4313, 0.1409, 0.2727], ["H", "4a", 0.4493, 0.0399, 0.6689], ["H", "4a", 0.4745, 0.2975, 0.8548]], "relaxed_in": "r²SCAN+rVV10", "starting_structure": "a measured one from the Crystallography Open Database"}, "ground_state": {"method": "r²SCAN+rVV10", "program": "dft", "energy_above_hull_meV_per_atom": 244, "magnetic_order": "antiferromagnetic"}, "notes_on_the_results": {"notes": ["In the calculated order, spins are opposed in all of the Mn–Mn pairs at 5.66 Å and in all at 7.82 Å. The real crystal's pattern can be another.", "It is an altermagnet, of d-wave type. No translation or inversion takes one spin's atoms to the other's, but a glide reflection does. So the two spins' bands are split, with a sign that changes across two surfaces through Γ. Of the orders that were searched, the best that isn't an altermagnet lies within 0.5 meV per Mn of it, which is too close to rank. That compares the best order of each sort on the structure and k-points of the search's rougher runs, and so leaves out what each gains by relaxing. An order that alternates from cell to cell is no altermagnet. For each of the 5 distinct ways to double the cell, the one that is most like this order was also run, with no atom moved from this order's own relaxed structure. The lowest of those, which alternates across the (110) planes, lies within 0.5 meV per Mn of it, which is too close to rank. The energy that is given for the best other order counts the lowest of the doubled cells too.", "The splittings leave out spin–orbit coupling, and are between each band and the same band of the other spin at its k-point. A mean splitting is over a mesh of 251 k-points that is skewed to keep off the planes where symmetry allows no splitting. The largest splitting found in the top 1 eV of the filled states is 0.007 eV, between −0.02 and −0.01 eV from the valence top, at the zone-boundary point k = (0.5, 0.5, 0). Bands are paired in order of energy, which understates a splitting where they cross. Here k is in the reciprocal axes of the conventional cell."]}, "run_times": {"this_property": ["r²SCAN+rVV10 single point with band energies (70 atoms, 48 k-points, bands at 125 k-points, spin-polarised): 5.8 min on 16 vCPUs (AMD EPYC).", "r²SCAN+rVV10 single point, 6 runs (spin-polarised): from 61 s to 84 s (both of those: 140 atoms, 16 k-points) on 16 vCPUs (AMD EPYC), summing to 7.3 min.", "Together these used 3.5 vCPU-hours."]}}